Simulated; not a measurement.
{"material": "amorphous Zr₀.₆Ta₀.₄O₂.₂ on GaN", "family": "amorphous insulators on GaN and silicon carbide", "design": {"channel": "GaN", "host": "Zr", "guest": "Ta", "share": 0.4, "nitrogen": 0}, "what": "one cell of amorphous Zr₀.₆Ta₀.₄O₂.₂", "formula": "Ta12Zr18O66", "method": "Quenched from the melt with the learned potential PET-MAD, which also gave the vibrations, and relaxed with its cell in r²SCAN (our DFT code). The gap with vibrations is from one snapshot, so its difference from the gap at rest is noisy. A gap is at Γ. It passes over one filled level for every 20 anions, and up to as many empty ones that are spread over fewer than ten atoms. The optical permittivity is from r²SCAN in VASP.", "check_against_measurements": {"summary": "Barriers for holes were compared with 18 photoemission values from three groups, mostly of simple oxides on GaN. A change of insulator within one group's values was 0.63 eV off, against 1.03 eV for predicting no change, but among the metal oxides alone it was hardly better than predicting no change. Barriers for electrons failed the same check (1.6 eV off, no better than no change), and oxynitrides, the interface's own dipole and the other properties are unchecked.", "properties": {"barrier for holes": {"bar": "missed, with an error in a change of 0.63 eV, where 0.5 was allowed and predicting no change gives 1.03", "least_change_taken_as_resolved": "0.65 eV"}}, "failed": {"barrier for electrons": "an error in a change of 1.63 eV, against a bar of 0.50 and 1.60 for predicting no change"}}, "known_limit": "Against 12 measured cases on GaN and SiC, ten of this method's conduction edges were within about 0.8 eV, as often high as low. MgO's was about 3 eV too low, and that of an oxide of Al and Ti 1.5 eV too high. So a change in the barrier for electrons between insulators was no better than predicting none.", "caveats": ["By our own rule, a cell is partly crystallised if its cations' strongest Bragg peak is over half a perfect crystal's. Glassy ones have 0.15 to 0.4 of it, and some lie between.", "The hybrid's gaps of these glasses can miss those of real films by about 2 eV either way. Silica's is 9.9 eV against a measured 8.9 (Afanas'ev and Stesmans, 2000), and MgO's barriers on GaN are 2.3 eV for holes and 0.1 for electrons, against a measured 1.2 and 2.8 (Supardan and colleagues, 2019)."], "quench_ps": 13.8, "partly_crystallised": false, "density_g_cm3": 6.1, "optical_permittivity_zz": 4.316, "gap_ev": {"r2scan": 4.024, "hse06": 5.127, "dielectric_dependent_pbe0": 5.725, "dielectric_dependent_pbe0_with_vibrations": 5.543}, "cations": {"Ta": {"anions_around": 5.917, "median_bond_angstrom": 1.98}, "Zr": {"anions_around": 6.333, "median_bond_angstrom": 2.121}}, "largest_force_left_ev_angstrom": 0.039, "structure_from_learned_potential": {"lattice_angstrom": [[10.959, 0.0, 0.0], [0.0, 10.959, 0.0], [0.0, 0.0, 10.959]], "sites_fractional": [["Ta", 0.2293, 0.6852, 0.2493], ["O", 0.1163, 0.4864, 0.2921], ["Ta", 0.7399, 0.5538, 0.6065], ["O", 0.9049, 0.6402, 0.2542], ["O", 0.9025, 0.7186, 0.9024], ["O", 0.9864, 0.1831, 0.1997], ["Ta", 0.4369, 0.0799, 0.6112], ["Ta", 0.2759, 0.6977, 0.7198], ["Zr", 0.2235, 0.9098, 0.9647], ["Zr", 0.3396, 0.4252, 0.6368], ["Zr", 0.6574, 0.9658, 0.3867], ["Zr", 0.4362, 0.9043, 0.2179], ["Zr", 0.9644, 0.6743, 0.0707], ["O", 0.0557, 0.0378, 0.531], ["O", 0.1025, 0.6478, 0.733], ["O", 0.5207, 0.4118, 0.6075], ["O", 0.8184, 0.6692, 0.714], ["O", 0.4627, 0.3062, 0.3768], ["Ta", 0.114, 0.4784, 0.8332], ["O", 0.594, 0.5983, 0.2332], ["O", 0.1969, 0.2828, 0.1936], ["O", 0.6603, 0.7947, 0.9215], ["O", 0.3932, 0.9445, 0.0438], ["O", 0.6174, 0.6644, 0.5778], ["O", 0.1169, 0.7094, 0.3841], ["O", 0.5068, 0.2602, 0.8498], ["Zr", 0.5183, 0.643, 0.4242], ["O", 0.7547, 0.3684, 0.5908], ["O", 0.2876, 0.0513, 0.5141], ["Zr", 0.1661, 0.2107, 0.5693], ["O", 0.9596, 0.1533, 0.9738], ["O", 0.9941, 0.7995, 0.5665], ["O", 0.2416, 0.8247, 0.6114], ["O", 0.6361, 0.0664, 0.9697], ["O", 0.5501, 0.9787, 0.5291], ["Zr", 0.1377, 0.1868, 0.0476], ["O", 0.1244, 0.0023, 0.1024], ["O", 0.5189, 0.812, 0.3755], ["O", 0.033, 0.1685, 0.6986], ["O", 0.5824, 0.1943, 0.6094], ["Zr", 0.46, 0.1046, 0.9343], ["O", 0.8752, 0.9292, 0.7281], ["O", 0.1358, 0.755, 0.1191], ["O", 0.6762, 0.327, 0.167], ["Ta", 0.9686, 0.7791, 0.7493], ["O", 0.5455, 0.5706, 0.9757], ["O", 0.0635, 0.2591, 0.4266], ["Ta", 0.0144, 0.3466, 0.2882], ["O", 0.4419, 0.1842, 0.101], ["O", 0.8702, 0.5977, 0.4974], ["Zr", 0.72, 0.6308, 0.8959], ["O", 0.4333, 0.015, 0.7637], ["O", 0.1133, 0.323, 0.9196], ["O", 0.8914, 0.8575, 0.091], ["O", 0.6204, 0.8805, 0.1873], ["O", 0.6685, 0.2035, 0.3668], ["O", 0.2875, 0.5257, 0.7983], ["Zr", 0.6544, 0.3039, 0.764], ["O", 0.2513, 0.0927, 0.9296], ["O", 0.3446, 0.2307, 0.6464], ["O", 0.5096, 0.0628, 0.2898], ["O", 0.0769, 0.5636, 0.9771], ["Zr", 0.9647, 0.9911, 0.195], ["O", 0.0854, 0.8684, 0.8418], ["Zr", 0.7126, 0.9185, 0.042], ["Zr", 0.8203, 0.23, 0.0851], ["O", 0.0028, 0.8997, 0.3419], ["O", 0.3938, 0.7292, 0.1572], ["Ta", 0.9003, 0.0585, 0.6211], ["O", 0.8014, 0.0399, 0.4874], ["O", 0.355, 0.5871, 0.3543], ["Ta", 0.536, 0.2375, 0.2326], ["O", 0.2745, 0.8579, 0.312], ["Ta", 0.6206, 0.3203, 0.4856], ["Ta", 0.9255, 0.7346, 0.409], ["O", 0.8068, 0.1759, 0.7162], ["O", 0.2645, 0.3784, 0.4766], ["Zr", 0.2947, 0.4074, 0.295], ["O", 0.7889, 0.0619, 0.1691], ["O", 0.7778, 0.8164, 0.3932], ["O", 0.9089, 0.3878, 0.1335], ["O", 0.4512, 0.4004, 0.1776], ["O", 0.3195, 0.7809, 0.8595], ["O", 0.2813, 0.5427, 0.1427], ["Zr", 0.7685, 0.4973, 0.2326], ["O", 0.1592, 0.3697, 0.6846], ["O", 0.792, 0.5821, 0.0587], ["O", 0.9504, 0.4446, 0.786], ["Zr", 0.9413, 0.2654, 0.8249], ["Zr", 0.1607, 0.8967, 0.4674], ["Ta", 0.4646, 0.5685, 0.1202], ["O", 0.6807, 0.4928, 0.7715], ["O", 0.653, 0.4894, 0.4187], ["O", 0.7732, 0.2967, 0.914], ["O", 0.8675, 0.3996, 0.3549], ["O", 0.3748, 0.617, 0.5999]]}, "structure_after_r2scan": {"lattice_angstrom": [[11.032, -0.097, 0.167], [-0.097, 10.896, 0.022], [0.167, 0.022, 11.03]], "sites_fractional": [["Ta", 0.2245, 0.6722, 0.2554], ["O", 0.1223, 0.4948, 0.2918], ["Ta", 0.7489, 0.5588, 0.6154], ["O", 0.9024, 0.6412, 0.2569], ["O", 0.902, 0.7225, 0.9073], ["O", 0.9882, 0.1864, 0.2013], ["Ta", 0.4309, 0.0921, 0.615], ["Ta", 0.2688, 0.7067, 0.7197], ["Zr", 0.2283, 0.9115, 0.9695], ["Zr", 0.3244, 0.433, 0.6271], ["Zr", 0.6529, 0.9593, 0.3882], ["Zr", 0.4376, 0.8931, 0.2205], ["Zr", 0.9634, 0.6782, 0.0746], ["O", 0.0533, 0.0462, 0.5088], ["O", 0.0942, 0.6509, 0.7313], ["O", 0.4909, 0.4389, 0.5469], ["O", 0.8182, 0.6731, 0.7235], ["O", 0.4516, 0.2843, 0.3707], ["Ta", 0.1046, 0.4818, 0.8323], ["O", 0.5936, 0.6063, 0.231], ["O", 0.1963, 0.2842, 0.1955], ["O", 0.6641, 0.7932, 0.9265], ["O", 0.3923, 0.9422, 0.0498], ["O", 0.6267, 0.6575, 0.5722], ["O", 0.1131, 0.7082, 0.3941], ["O", 0.5252, 0.2576, 0.8543], ["Zr", 0.5187, 0.6295, 0.4274], ["O", 0.7379, 0.3773, 0.5894], ["O", 0.285, 0.059, 0.5186], ["Zr", 0.1632, 0.2112, 0.5625], ["O", 0.9719, 0.1491, 0.9754], ["O", 0.9822, 0.8174, 0.5682], ["O", 0.2263, 0.8347, 0.617], ["O", 0.6363, 0.0598, 0.9743], ["O", 0.5402, 0.9947, 0.5252], ["Zr", 0.1442, 0.1892, 0.0474], ["O", 0.1263, 0.0034, 0.1057], ["O", 0.5184, 0.8059, 0.383], ["O", 0.0479, 0.1421, 0.7021], ["O", 0.5726, 0.2137, 0.6157], ["Zr", 0.4668, 0.1038, 0.9374], ["O", 0.8767, 0.9352, 0.7418], ["O", 0.136, 0.7456, 0.1291], ["O", 0.6815, 0.3215, 0.1618], ["Ta", 0.97, 0.7869, 0.758], ["O", 0.5478, 0.568, 0.9761], ["O", 0.0527, 0.2677, 0.4293], ["Ta", 0.0159, 0.3519, 0.2894], ["O", 0.4384, 0.185, 0.1008], ["O", 0.8783, 0.5968, 0.5041], ["Zr", 0.7206, 0.6289, 0.9018], ["O", 0.4313, 0.0227, 0.7649], ["O", 0.1188, 0.3262, 0.9185], ["O", 0.8951, 0.8593, 0.0941], ["O", 0.6226, 0.8719, 0.1886], ["O", 0.6636, 0.2066, 0.3667], ["O", 0.2757, 0.5296, 0.7901], ["Zr", 0.6755, 0.2981, 0.7675], ["O", 0.258, 0.0935, 0.933], ["O", 0.3387, 0.2427, 0.6502], ["O", 0.5168, 0.0548, 0.28], ["O", 0.0712, 0.5668, 0.975], ["Zr", 0.9655, 0.9935, 0.1976], ["O", 0.0888, 0.8681, 0.8491], ["Zr", 0.7172, 0.9163, 0.0455], ["Zr", 0.8305, 0.2315, 0.0859], ["O", 0.0049, 0.8959, 0.3384], ["O", 0.3881, 0.7237, 0.1569], ["Ta", 0.9055, 0.0477, 0.6134], ["O", 0.7941, 0.0285, 0.494], ["O", 0.3553, 0.5824, 0.3542], ["Ta", 0.5378, 0.23, 0.2289], ["O", 0.2755, 0.851, 0.3169], ["Ta", 0.6105, 0.3261, 0.4794], ["Ta", 0.9247, 0.737, 0.4099], ["O", 0.8248, 0.1811, 0.6985], ["O", 0.2545, 0.3739, 0.472], ["Zr", 0.301, 0.3996, 0.2929], ["O", 0.7921, 0.0622, 0.1687], ["O", 0.7771, 0.8132, 0.3935], ["O", 0.9147, 0.3909, 0.1344], ["O", 0.4623, 0.4002, 0.1838], ["O", 0.3196, 0.7845, 0.8581], ["O", 0.2876, 0.5318, 0.1448], ["Zr", 0.7678, 0.495, 0.2315], ["O", 0.144, 0.3695, 0.6797], ["O", 0.7932, 0.5816, 0.0609], ["O", 0.9444, 0.436, 0.7895], ["Zr", 0.9595, 0.2512, 0.8193], ["Zr", 0.1586, 0.897, 0.4652], ["Ta", 0.4685, 0.5681, 0.1228], ["O", 0.6792, 0.4883, 0.7763], ["O", 0.6561, 0.4821, 0.3949], ["O", 0.7887, 0.2783, 0.9113], ["O", 0.8695, 0.4039, 0.354], ["O", 0.3691, 0.632, 0.5997]]}, "run_times": ["r²SCAN and HSE06 on the channel's crystal in our DFT code (4 atoms): 11 s on 16 vCPUs (Intel Xeon).", "melt, quench and vibrations of the glass with PET-MAD, 6 runs (96 atoms): 2,016 to 2,925 s each on 4 vCPUs (AMD EPYC).", "r²SCAN relaxation of the glass in our DFT code, 6 runs (96 atoms): 234 to 653 s each on 16 vCPUs (AMD EPYC, Intel Xeon).", "levels of the glass in our DFT code, once with HSE06 and twice with dielectric-dependent PBE0, 6 runs (96 atoms): 194 to 673 s each on 16 vCPUs (AMD EPYC, Intel Xeon).", "melt and quench of the insulator on the channel with PET-MAD, 10 runs (273 atoms): 609 to 1,527 s each on 16 vCPUs (AMD EPYC, Intel Xeon).", "r²SCAN relaxation of the stack in our DFT code, 10 runs (363 atoms): 343 to 1,102 s each on 16 vCPUs (AMD EPYC, Intel Xeon)."]}